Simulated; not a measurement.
{"formula": "SrSe", "space_group": "Fm-3m", "property": "point defect", "of": {"defect": "Se vacancy"}, "method": {"name": "DD-RSH-CAM supercell at one k-point, with the atoms held where r²SCAN+rVV10 left them after a search in PBEsol, and corrected for its size", "program": "VASP 6.6.1, with our DFT code for the band gap and the permittivities, and pydefect 0.10.1 for the correction", "known_error": "Seven anion vacancies' levels were 0.2 eV from measured ones on average."}, "notes": ["Charges from +2 to 0 were calculated, in a supercell of 54 atoms whose images lie 13.2 Å apart. There, at one mean-value k-point, away from Γ, VASP relaxed seven defect structures with PBEsol, and then, with r²SCAN+rVV10, the best at each charge that the defect held. A relaxation stops, often at its first step in the second functional, once it is predicted to gain under 4 meV more in the first or 8 meV in the second, and that gain is counted. One that runs out of steps may have up to 50 meV left. The size correction (after Kumagai and Oba) uses a static permittivity of 10.2.", "The remaining notes are on the crystal's structure and ground state.", "The gap in r²SCAN+rVV10 is typically 20 to 30% too narrow, by our tests."], "caution": "Some of these results are doubtful; see the notes after them.", "structure": {"cell": {"a": 6.243}, "sites": [["Sr", "4a", 0, 0, 0], ["Se", "4b", 0.5, 0.5, 0.5]], "relaxed_in": "r²SCAN+rVV10", "starting_structure": "a measured one from the Crystallography Open Database"}, "values": {"host_band_gap_eV": 3.73, "stable_charges": [2, 1, 0], "further_charges_may_be_stable": true, "transition_levels": [{"charges": "+2/+1", "above_valence_band_eV": 1.8, "below_conduction_band_eV": 1.93}, {"charges": "+1/0", "above_valence_band_eV": 2.98, "below_conduction_band_eV": 0.74}]}, "ground_state": {"method": "r²SCAN+rVV10", "program": "our DFT code", "energy_above_hull_meV_per_atom": 0, "magnetic_order": "none"}, "notes_on_the_results": {"notes": ["VASP then ran DD-RSH-CAM on three of the defect's structures and on the perfect cell, with the atoms held. Those are the states that were stable in r²SCAN or might become so, and the hybrid hasn't tested any other charge. The valence-band top is the perfect cell's highest level, moved by r²SCAN's step from its k-point to the true top, and the gap of 3.7 eV is DD-RSH-CAM's by our DFT code. DD-RSH-CAM's share of exact exchange falls from 100% at short range to 21% at long range, which is the inverse of the crystal's electronic permittivity, and is half way between at 0.4 Å.", "As the Fermi level rises through the gap, the defect's charge goes from +2 to +1, then 0. (+2/+1) lies 1.80 eV above the valence-band top and 1.93 eV below the conduction-band bottom. (+1/0) lies 2.98 eV above the valence-band top and 0.74 eV below the conduction-band bottom. No negative state was found to be stable in the gap.", "Counting from the valence-band top, the study from r²SCAN+rVV10's energies, in HSE06's gap of 3.1 eV, has (+2/+1) at 1.24 eV; (+1/0) at 2.51 eV. That puts (+2/+1) 1.83 eV and (+1/0) 0.55 eV below HSE06's conduction-band bottom.", "At a charge of +2, its 6 nearest Sr (at first 3.12 Å away) move about 0.2 Å outwards. At a charge of +1, with one unpaired electron and 59% of the atoms' spin on six Sr, its 6 nearest Sr (at first 3.12 Å away) move about 0.1 Å outwards. At a charge of 0, its 6 nearest Sr (at first 3.12 Å away) move by under 0.05 Å on average.", "No run was made at a negative charge, since the search stops where PBEsol shows no level of the defect's own for more electrons, so such a state isn't ruled out."]}, "run_times": {"this_property": ["Our DFT code, r²SCAN DFPT permittivity and Born charges with their ground state (2 atoms, 5×5×5 k-mesh, further k-points of its own for the field's response): 9 s on 4 vCPUs (AMD EPYC).", "Our DFT code, RPA@r²SCAN dielectric matrix at one q-point with its ground state (2 atoms, 2×2×2 k-mesh, 546 empty bands, 150 eV screening cutoff): 4 s on 4 vCPUs (AMD EPYC).", "Our DFT code, DD-RSH-CAM single point (2 atoms, 5×5×5 k-mesh): 6 s on 16 vCPUs (AMD EPYC).", "Our DFT code, DD-RSH-CAM's screened stand-in single point with band energies (2 atoms, 5×5×5 k-mesh, bands at 1 k-point): 5 s on 16 vCPUs (AMD EPYC).", "Our DFT code, r²SCAN single point, 2 runs (2 atoms): 4 s (5×5×5 k-mesh) and 5 s (9×9×9 k-mesh) on 4 vCPUs (AMD EPYC).", "Our DFT code, r²SCAN single point with band energies, 2 runs (2 atoms, 5×5×5 k-mesh): 3 s (bands at 6 k-points) and 5 s (bands at 46 k-points) on 4 vCPUs (AMD EPYC).", "Our DFT code, HSE06 single point with band energies (2 atoms, 5×5×5 k-mesh, bands at 1 k-point): 9 s on 16 vCPUs (Intel Xeon).", "Our DFT code, r²SCAN single point with band energies (2 atoms, 7×7×7 k-mesh, bands at 4 k-points): 6 s on 4 vCPUs (Intel Xeon).", "Our DFT code, r²SCAN DFPT Γ-point phonons, permittivity and Born charges with their ground state (2 atoms, 5×5×5 k-mesh, further k-points of its own for the field's response): 25 s on 4 vCPUs (Intel Xeon).", "pydefect, finite-size charge corrections, 8 runs: 2 to 3 s each on 4 vCPUs, summing to 19 s.", "Its runs, timed or not, include those on the perfect crystal, and the semilocal search for the defect's structures."]}}